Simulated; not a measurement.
{"formula": "Cs2Mn3CrF12", "space_group": "R-3m", "property": "magnetic ground state among collinear orders", "method": {"name": "r²SCAN+U (U = 1.7 eV on Mn and 1 eV on Cr)", "program": "dft", "known_error": "On oxides and halides with a U in our tests, it told rightly whether a magnet has a net moment or is an antiferromagnet in 158 of 184, missed measured ordered moments by 0.3 μB on average, and gave an order to 10 of 11 that really have none. Its competing phases and elements may have used any of our builds. Put on one zero, their energies agreed within 0.13 meV per atom in nine of ten, but about one magnetic run in fifty ended in another state."}, "notes": ["The moments are spins alone, and a site's is that within a sphere whose radius is about 0.4 of its atom's shortest bond.", "A label such as F1 counts that element's sites, in the structure's order.", "The polarisation is averaged over about 0.1 eV."], "caution": "Some of these results are doubtful; see the notes after them.", "structure": {"cell": {"a": 7.421, "c": 18.607}, "sites": [["Cs", "6c", 0, 0, 0.3737], ["Mn", "9d", 0.5, 0, 0.5], ["Cr", "3a", 0, 0, 0], ["F", "18h", 0.1237, 0.8763, 0.9427], ["F", "18h", 0.1283, 0.8717, 0.1916]], "relaxed_in": "r²SCAN+U (U = 1.7 eV on Mn and 1 eV on Cr)", "starting_structure": "a guess, made by putting other elements into another crystal's structure, and relaxing or resizing it with learned potentials"}, "values": {"magnetic_order": "ferromagnetic", "kind_of_order_is_decided_in_this_method": true, "net_moment_μB_per_formula_unit": 17.0, "magnetisation_T": 0.67, "site_moments_μB": {"Mn": 3.95, "Cr": 2.45, "F1": 0.04}, "spin_polarisation_at_fermi_level_percent": 100, "whole_band_gap_of_the_insulating_spin_eV": 7.39, "list_of_orders": [{"order": "parallel spins", "energy_meV_per_magnetic_atom": 0}, {"order": "spins opposed in none of the Mn–Mn pairs at 3.71 Å and half of the Cr–Mn pairs at 3.77 Å", "energy_meV_per_magnetic_atom": 1.1}, {"order": "Cr opposed to Mn (spins opposed in none of the Mn–Mn pairs at 3.71 Å and all of the Cr–Mn pairs at 3.77 Å)", "energy_meV_per_magnetic_atom": 2.5}]}, "ground_state": {"method": "r²SCAN+U", "program": "dft", "energy_above_hull_meV_per_atom": 0}, "notes_on_the_results": {"notes": ["By their coarse meshes of k-points, the list's energies can be several meV off.", "This is the lowest state found from eight collinear starts. The list's distances and energies, per Mn or Cr atom, are from rougher runs with fewer k-points, on the structure relaxed from parallel spins. With the full k-points, and relaxed only where that promised a gain, the best other state lies 1.1 meV per Mn or Cr atom higher. The list leaves out further states, from +22 up.", "The electrons with a U may settle in several states, and this is the lowest that a search found in this cell.", "It is a half-metal, with its gap in the minority spin.", "The crystal comes out as a metal with its U, which suits insulators: a U favours moments, and an order of charges or orbitals that would open a gap can be missed."]}}